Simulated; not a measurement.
{"formula": "YAl3N4", "space_group": "Cm", "property": "spin–orbit splittings at the band edges", "method": {"name": "r²SCAN with spin–orbit coupling", "program": "dft", "known_error": "In our tests on 11 semiconductors with no atom heavier than tellurium, r²SCAN's split-off energies were typically 5% under the measured ones (in Carrier and Wei, arXiv:cond-mat/0403409), while its gaps are usually too narrow, and its spin splittings have had only one test against measurement (Sakano et al., arXiv:1205.3005)."}, "notes": ["The bands, and so the gap, were made self-consistent with spin–orbit coupling, with no atom moved.", "Coordinates of k are in the reciprocal axes of the conventional cell.", "The remaining notes are on the crystal's structure and ground state.", "The gap in r²SCAN is typically 20 to 30% too narrow, by our tests."], "structure": {"cell": {"a": 11.845, "b": 3.27, "c": 5.734, "beta": 118.32}, "sites": [["Y", "2a", 0, 0, 0], ["Al", "2a", 0.236, 0, 0.8851], ["Al", "2a", 0.4981, 0, 0.4855], ["Al", "2a", 0.7509, 0, 0.4139], ["N", "2a", 0.0531, 0, 0.6809], ["N", "2a", 0.3038, 0, 0.2897], ["N", "2a", 0.5733, 0, 0.2668], ["N", "2a", 0.7878, 0, 0.784]], "relaxed_in": "r²SCAN", "starting_structure": "an ordered model of a disordered alloy, made by putting other elements into a structure from the Materials Project or the Crystallography Open Database and relaxing it with the learned potential PET-OMat"}, "values": {"r²SCAN_gap_without_the_coupling_eV": 2.99, "r²SCAN_gap_with_the_coupling_eV": 2.98, "valence_top_at": "near k = (0.17, 0.5, −0.5)", "conduction_bottom_at": "Γ", "valence_spin_splitting_meV": 13, "conduction_spin_splitting_meV": 0, "conduction_spin_splitting_coefficient_α_eV_Å": "under 0.05"}, "ground_state": {"method": "r²SCAN", "program": "dft", "energy_above_hull_meV_per_atom": 276, "magnetic_order": "none"}, "notes_on_the_results": {"notes": ["Without the coupling, neither edge is a threefold level that lies clear of the other bands, so no split-off energy is given.", "Spins at the valence edge: the band's two branches lie 13 meV apart. The edge is a valley away from the k-points at which time reversal makes them meet, so it has no linear coefficient. Of such points the band comes nearest to the edge at the zone-boundary point k = (0.5, 0.5, −0.5), 2.7 meV lower, near which its branches part by 2αk, with α of 0.06 eV Å roughly across [0 3 1] and next to nothing along it.", "Spins at the conduction edge: the band's two branches lie within 1 meV of each other. Near Γ they have no splitting that is linear in k, or one with a coefficient under 0.05 eV Å."]}, "run_times": {"this_property": ["r²SCAN+SOC single point with band energies (8 atoms, 96 k-points, with a search for the band edges over many further k-points): 10 s on 16 vCPUs (AMD EPYC)."]}}